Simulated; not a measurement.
{"material": "amorphous SiO₂/largely crystalline HfO₂ with an oxide layer of 75% Al and 25% Ga", "family": "dipole layers between amorphous silica and largely crystalline hafnia", "design": {"dopant": "Ga", "codopant": "Al", "share": 75}, "added_cations_1e14_per_cm2": {"Al": 5.44, "Ga": 1.81}, "method": "Learned potentials made this structure. NEP89 quenched the two films, and PET-MAD relaxed them, and then, with every mass set to 25 u, melted the middle of the stack at 5000 K, held it at 3200 K for 4.5 ps, cooled it to 1400 K in 9 ps and then to 100 K, and relaxed it. r²SCAN at 500 eV (PAW, Γ point, dipole correction) then relaxed it for up to 12 steps, towards 0.12 eV/Å. Atoms tagged 0 stayed where the potentials put them, and those tagged 2 moved as one body. The undoped stacks' and crystalline oxides' values were calculated beforehand in the DFT code, with the same PAW files. A threshold shift is the vacuum step of a blank, which is the same stack with a layer of HfO₂, less this stack's.", "check_against_measurements": "This method missed its check: for six elements, differences between mean shifts were 0.32 V off, where 0.25 was allowed and predicting no change gives 0.44. That supports a large change's direction, and not its size. The other quantities are unchecked. Measured with Al alone, in other stacks: +40 mV for each 10¹⁴/cm² (Suarez-Segovia et al., IEEE Electron Device Letters), and +0.12 V for 0.56 nm of its oxide (Zheng et al., IEEE Transactions on Electron Devices, 2022). No measured shift was compared for Ga.", "limits": "There is no silicon channel, gate metal or fixed charge, and the layer was put at the interface by hand. The potentials have no explicit long-range electrostatics. PET-MAD's energies favour large dipoles more than r²SCAN's do, so it probably exaggerates differences between layers. The slab's free faces can set its gap. The melt's height is fixed by an assumed volume for each oxide, which the added thickness mostly repeats.", "note": "This is one small glass. Its step scatters from glass to glass by 0.6 to 1.2 V, depending on the layer, so only the mean of many is a prediction. A state's shares are as the DFT code divides it among the atoms, and another division would give other shares.", "zero_of_the_shifts": "The blank only adds HfO₂ to HfO₂, which should shift nothing, yet its vacuum step lies 0.26 ± 0.05 V from that of the stack with no layer, for an unknown cause. So the zero of these shifts is unsure by about that much, and those from the blank were mostly more negative than the measured ones.", "threshold_shift_of_all_cells_V": {"mean": 0.193, "standard_error": 0.076, "cells": 128, "mean_from_the_stack_with_no_layer": 0.458}, "r2SCAN": {"vacuum_step_hafnia_less_silica_eV": -2.735, "slab_gap_eV": 3.151, "highest_filled_state_shares": {"O": 0.94, "Si": 0.01, "Hf": 0.0, "Al": 0.02, "Ga": 0.02}, "lowest_empty_state_shares": {"O": 0.39, "Si": 0.0, "Hf": 0.61, "Al": 0.0, "Ga": 0.0}, "threshold_shift_V": 1.737, "largest_force_left_eV_per_angstrom": 0.114, "dopants": {"Al": {"effective_coordination_number": 3.78, "oxygen_bond_angstrom": 1.765, "share_of_its_oxygens_on_Si": 0.4, "share_of_its_oxygens_on_Hf": 0.45}, "Ga": {"effective_coordination_number": 3.59, "oxygen_bond_angstrom": 1.854, "share_of_its_oxygens_on_Si": 0.29, "share_of_its_oxygens_on_Hf": 0.43}}, "Si_O_Si_bridges": 43, "oxygens_on_one_Si": 10, "O_O_bonds": 0}, "structure_from_the_learned_potentials": {"cell_angstrom": [10.5, 10.5, 29.0], "elements": "O O Si Si Si Si O Si O O O Si O O O O O O O O Si Si Si Si O O O O O O O Si O O O O O O Si O Si O O O Si Si Si Si O O Si Si Si O O O Si O O O O O O Si Si Si O O O O O O Hf O O O Hf O Hf O O Hf Hf O Hf O O O O Hf O Hf Hf O O O O O O O O O O O O O O O O Hf O O Hf Hf O Hf O O O O Hf Hf Hf O Hf Hf Hf Hf O O O O O O Hf O O O O Hf Hf O O Hf O O O O Al Ga O O Al Al O O O O Ga O Al Al Al O", "tags": "01000011111001110101001001000010001001101101101111101111101100010011000011211122222122212221112211222121211111121222211212121221121122211211212111111111111111111111", "positions_angstrom": [[1.488, 1.186, 7.176], [3.791, 1.434, 10.26], [5.208, 3.607, 6.521], [2.001, 6.512, 8.741], [0.108, 1.765, 7.871], [2.524, 10.424, 6.951], [0.132, 3.17, 11.433], [1.766, 8.376, 14.288], [8.201, 4.065, 11.937], [3.634, 3.267, 12.047], [6.035, 2.258, 11.577], [10.142, 4.735, 8.171], [2.964, 9.984, 8.469], [7.869, 10.034, 11.137], [4.705, 9.614, 10.429], [1.886, 9.891, 14.848], [0.076, 7.246, 5.377], [8.343, 8.175, 15.917], [6.92, 10.474, 6.389], [5.838, 9.09, 12.856], [5.449, 0.636, 6.723], [6.545, 5.991, 6.662], [4.216, 4.767, 11.947], [3.738, 6.014, 6.386], [5.057, 3.62, 8.137], [6.875, 3.87, 9.781], [7.717, 6.801, 5.906], [5.443, 2.107, 6.044], [2.614, 6.814, 5.553], [1.752, 9.341, 6.019], [2.171, 7.148, 10.201], [5.653, 4.68, 9.2], [9.348, 0.839, 7.362], [1.266, 7.563, 7.745], [9.224, 7.931, 10.441], [9.539, 5.99, 7.35], [3.376, 6.123, 7.97], [4.355, 0.911, 12.918], [9.678, 4.462, 11.201], [9.103, 8.836, 6.492], [2.743, 7.113, 11.714], [0.276, 1.48, 9.467], [10.342, 3.314, 7.391], [8.444, 1.97, 10.464], [7.33, 3.001, 11.008], [9.23, 7.217, 6.306], [4.422, 1.922, 11.689], [9.477, 8.703, 14.863], [4.623, 5.075, 10.367], [9.349, 4.546, 9.585], [10.01, 1.789, 10.863], [4.172, 0.146, 9.348], [8.558, 10.471, 12.518], [4.307, 7.454, 11.677], [10.281, 5.769, 11.867], [9.094, 9.123, 13.34], [5.423, 8.557, 11.41], [7.96, 9.428, 8.586], [9.965, 0.717, 12.092], [6.616, 7.939, 10.479], [6.523, 4.466, 6.095], [3.907, 4.44, 5.958], [3.986, 0.092, 6.203], [7.933, 8.819, 10.077], [1.427, 7.761, 6.129], [8.323, 10.082, 7.16], [5.492, 4.926, 12.898], [2.866, 5.619, 12.329], [5.176, 6.732, 6.195], [1.083, 5.178, 8.781], [6.45, 5.825, 8.313], [5.37, 0.556, 8.342], [7.572, 1.698, 19.467], [2.286, 1.788, 16.135], [7.563, 4.203, 21.801], [7.256, 0.499, 17.714], [4.105, 1.616, 19.461], [9.237, 5.736, 19.796], [7.564, 7.984, 23.18], [0.568, 6.737, 21.598], [4.063, 4.209, 21.81], [5.814, 5.319, 22.084], [4.061, 7.987, 23.185], [5.525, 8.164, 16.76], [5.814, 0.075, 22.092], [0.563, 4.208, 21.81], [9.313, 1.438, 23.572], [5.83, 0.33, 19.963], [2.312, 1.443, 23.58], [4.063, 2.739, 23.204], [5.814, 1.44, 23.57], [0.9, 6.858, 19.35], [7.372, 6.863, 19.486], [7.838, 6.772, 13.21], [2.314, 9.135, 23.617], [2.313, 3.887, 23.623], [0.457, 0.459, 17.72], [7.192, 6.0, 17.659], [9.31, 3.883, 23.622], [0.566, 9.462, 21.8], [4.056, 1.49, 21.617], [2.994, 4.67, 15.696], [2.312, 6.692, 23.563], [2.567, 7.862, 18.959], [7.562, 1.485, 21.615], [4.436, 5.715, 17.701], [10.345, 3.595, 16.545], [5.88, 5.44, 19.895], [7.881, 3.45, 17.822], [5.873, 4.188, 17.993], [5.523, 8.005, 19.612], [4.051, 6.738, 21.599], [9.249, 9.66, 17.763], [0.565, 7.985, 23.185], [5.815, 9.131, 23.612], [2.313, 0.081, 22.098], [7.563, 9.458, 21.794], [0.819, 5.476, 17.927], [7.661, 8.62, 18.564], [4.062, 9.462, 21.8], [5.77, 9.465, 18.243], [0.563, 2.738, 23.204], [1.942, 3.74, 17.043], [9.314, 6.688, 23.552], [0.494, 1.363, 19.527], [9.313, 5.319, 22.084], [2.313, 5.325, 22.089], [3.99, 6.632, 19.487], [1.002, 3.108, 18.831], [5.816, 3.885, 23.623], [9.281, 2.72, 19.842], [2.346, 0.66, 19.965], [5.812, 6.691, 23.55], [0.565, 1.49, 21.617], [7.563, 2.736, 23.2], [2.394, 5.506, 20.056], [9.208, 0.196, 19.737], [9.312, 9.128, 23.61], [3.61, 3.137, 18.219], [9.74, 4.174, 18.505], [9.315, 0.075, 22.093], [0.28, 7.766, 14.695], [7.562, 6.732, 21.596], [4.114, 6.274, 15.767], [10.273, 8.228, 18.472], [7.46, 0.708, 13.408], [5.529, 0.487, 15.335], [9.947, 10.002, 15.77], [8.76, 3.39, 15.802], [4.136, 1.448, 16.237], [4.301, 0.407, 17.824], [2.905, 7.556, 15.06], [6.93, 7.165, 16.281], [6.965, 5.385, 13.743], [1.918, 8.136, 12.681], [7.927, 4.496, 14.883], [5.997, 6.198, 15.137], [5.886, 2.822, 19.483], [9.086, 7.116, 12.041], [5.607, 2.699, 16.546], [5.779, 0.155, 13.561], [6.842, 1.401, 16.153], [1.08, 0.37, 16.024], [8.415, 1.75, 15.681]]}, "structure_after_r2SCAN": {"cell_angstrom": [10.5, 10.5, 29.0], "elements": "O O Si Si Si Si O Si O O O Si O O O O O O O O Si Si Si Si O O O O O O O Si O O O O O O Si O Si O O O Si Si Si Si O O Si Si Si O O O Si O O O O O O Si Si Si O O O O O O Hf O O O Hf O Hf O O Hf Hf O Hf O O O O Hf O Hf Hf O O O O O O O O O O O O O O O O Hf O O Hf Hf O Hf O O O O Hf Hf Hf O Hf Hf Hf Hf O O O O O O Hf O O O O Hf Hf O O Hf O O O O Al Ga O O Al Al O O O O Ga O Al Al Al O", "tags": "01000011111001110101001001000010001001101101101111101111101100010011000011211122222122212221112211222121211111121222211212121221121122211211212111111111111111111111", "positions_angstrom": [[1.488, 1.186, 7.176], [3.838, 1.392, 10.34], [5.208, 3.607, 6.521], [2.001, 6.512, 8.741], [0.108, 1.765, 7.871], [2.524, 10.424, 6.951], [0.116, 3.165, 11.508], [2.196, 8.278, 14.232], [8.177, 4.11, 11.9], [3.733, 3.192, 12.181], [6.116, 2.21, 11.623], [10.142, 4.735, 8.171], [2.964, 9.984, 8.469], [8.075, 9.904, 11.138], [4.755, 9.565, 10.369], [2.327, 9.773, 14.81], [0.076, 7.246, 5.377], [8.796, 7.981, 15.797], [6.92, 10.474, 6.389], [5.912, 8.954, 12.742], [5.449, 0.636, 6.723], [6.545, 5.991, 6.662], [4.296, 4.695, 11.986], [3.738, 6.014, 6.386], [5.057, 3.62, 8.137], [6.882, 3.825, 9.743], [7.717, 6.801, 5.906], [5.443, 2.107, 6.044], [2.614, 6.814, 5.553], [1.752, 9.341, 6.019], [2.173, 7.113, 10.209], [5.653, 4.68, 9.2], [9.348, 0.839, 7.362], [1.266, 7.563, 7.745], [9.34, 7.831, 10.296], [9.539, 5.99, 7.35], [3.376, 6.123, 7.97], [4.525, 0.814, 12.974], [9.71, 4.474, 11.194], [9.103, 8.836, 6.492], [2.883, 7.049, 11.649], [0.305, 1.515, 9.47], [10.342, 3.314, 7.391], [8.488, 1.94, 10.526], [7.352, 2.981, 10.974], [9.23, 7.217, 6.306], [4.507, 1.853, 11.762], [9.906, 8.567, 14.761], [4.621, 4.948, 10.388], [9.363, 4.522, 9.597], [10.064, 1.781, 10.876], [4.172, 0.146, 9.348], [8.795, 10.317, 12.498], [4.446, 7.303, 11.473], [10.361, 5.747, 11.87], [9.469, 8.95, 13.225], [5.503, 8.47, 11.279], [7.96, 9.428, 8.586], [10.121, 0.681, 12.078], [6.717, 7.889, 10.373], [6.523, 4.466, 6.095], [3.907, 4.44, 5.958], [3.986, 0.092, 6.203], [8.046, 8.74, 10.015], [1.427, 7.761, 6.129], [8.323, 10.082, 7.16], [5.596, 4.908, 12.906], [2.964, 5.584, 12.342], [5.176, 6.732, 6.195], [1.083, 5.178, 8.781], [6.45, 5.825, 8.313], [5.37, 0.556, 8.342], [7.964, 1.548, 19.264], [2.666, 1.667, 15.998], [7.979, 3.994, 21.602], [7.703, 0.338, 17.469], [4.516, 1.388, 19.277], [9.665, 5.51, 19.617], [7.98, 7.775, 22.981], [0.984, 6.528, 21.4], [4.479, 4.0, 21.612], [6.23, 5.11, 21.885], [4.478, 7.778, 22.987], [6.01, 7.929, 16.522], [6.23, -0.134, 21.894], [0.979, 3.999, 21.611], [9.729, 1.229, 23.374], [6.241, 0.113, 19.747], [2.728, 1.234, 23.381], [4.479, 2.53, 23.005], [6.23, 1.231, 23.371], [1.287, 6.634, 19.16], [7.78, 6.676, 19.287], [7.898, 6.771, 13.037], [2.73, 8.926, 23.418], [2.729, 3.678, 23.424], [0.864, 0.272, 17.57], [7.686, 5.781, 17.501], [9.726, 3.674, 23.423], [0.982, 9.253, 21.601], [4.472, 1.281, 21.418], [3.417, 4.534, 15.518], [2.728, 6.484, 23.365], [2.941, 7.66, 18.775], [7.978, 1.276, 21.416], [4.843, 5.548, 17.512], [10.769, 3.438, 16.286], [6.282, 5.259, 19.717], [8.176, 3.208, 17.858], [6.226, 3.963, 17.861], [5.915, 7.817, 19.344], [4.467, 6.529, 21.401], [9.653, 9.476, 17.629], [0.981, 7.776, 22.986], [6.231, 8.922, 23.413], [2.729, -0.128, 21.899], [7.979, 9.249, 21.595], [1.19, 5.292, 17.718], [8.068, 8.455, 18.414], [4.478, 9.253, 21.601], [6.199, 9.28, 17.975], [0.979, 2.529, 23.006], [2.356, 3.62, 16.861], [9.73, 6.479, 23.353], [0.898, 1.204, 19.343], [9.729, 5.11, 21.885], [2.729, 5.116, 21.89], [4.385, 6.459, 19.279], [1.381, 2.932, 18.599], [6.232, 3.676, 23.424], [9.72, 2.524, 19.661], [2.746, 0.47, 19.788], [6.228, 6.482, 23.352], [0.981, 1.281, 21.419], [7.979, 2.527, 23.002], [2.806, 5.294, 19.857], [9.617, 0.014, 19.557], [9.728, 8.919, 23.411], [4.042, 2.942, 18.027], [10.084, 3.966, 18.268], [9.731, -0.134, 21.894], [0.725, 7.654, 14.673], [7.978, 6.523, 21.397], [4.586, 6.097, 15.548], [10.66, 8.03, 18.334], [7.673, 0.454, 13.436], [5.873, 0.285, 15.269], [10.308, 9.919, 15.607], [9.399, 3.274, 15.226], [4.517, 1.306, 16.107], [4.676, 0.2, 17.652], [3.386, 7.434, 14.886], [7.415, 6.9, 16.093], [7.291, 5.216, 13.478], [2.204, 8.157, 12.615], [8.525, 4.467, 14.504], [6.48, 5.821, 15.077], [6.225, 2.613, 19.374], [9.228, 7.153, 11.966], [6.022, 2.533, 16.352], [5.954, -0.025, 13.501], [7.271, 1.263, 15.898], [1.467, 0.271, 15.899], [8.821, 1.722, 15.412]]}, "run_times": ["melt and quench of 2 cells with the learned potential PET-MAD, 64 runs (164 atoms): 2,020 to 6,448 s each on 4 vCPUs (AMD EPYC, Intel Xeon).", "r²SCAN relaxation, 128 runs (164 atoms): 102 to 666 s each on 16 vCPUs (AMD EPYC, Intel Xeon).", "HSE06 single point, 4 runs (164 atoms): 408 to 1,128 s each on 16 vCPUs (AMD EPYC, Intel Xeon)."]}